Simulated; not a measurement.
{"formula": "VCo6Ga", "space_group": "P4/mmm", "property": "plasma frequency and Fermi velocity", "method": {"name": "r²SCAN", "program": "The DFT code and BoltzTraP2 26.3.1", "known_error": "In our tests on 28 metals, its plasma frequencies missed the measured ones by 13% in the median and were mostly too high, most of all in the magnets Fe and FeSn, at 1.7 and 2.6 times the measured."}, "notes": ["BoltzTraP2 interpolated the bands from 500 irreducible k-points. The sums over the Fermi surface are at 300 K, without spin–orbit coupling. The plasma frequency is Drude's, unscreened. All electrons are taken to have one mean free path λ, which isn't calculated. Correlations that make electrons heavier are left out.", "These are the figures of the magnetic order that is given, and can change much with that order.", "The remaining notes are on the crystal's structure and ground state.", "r²SCAN puts the magnetic metals Cr, Fe and Co too low in energy beside many of their compounds, so one that has been made can seem unstable, most of all where that element is among its competing phases.", "r²SCAN can give a metal moments that are too large, or that the real one lacks, and can choose the wrong order."], "values": {"plasma_frequency_eV": 3.69, "rms_fermi_velocity_1e5_m_per_s": 2.67, "resistivity_times_mean_free_path_1e-16_ohm_m2": 11.2, "lowest_plasma_frequency_eV": 3.37, "highest_plasma_frequency_eV": 3.84, "resistivity_times_mean_free_path_along_best_axis_1e-16_ohm_m2": 10.4, "resistivity_times_mean_free_path_along_worst_axis_1e-16_ohm_m2": 13.3, "spin_polarisation_of_current_percent": -31}, "structure": {"cell": {"a": 3.568, "c": 7.095}, "sites": [["V", "1a", 0, 0, 0], ["Co", "1c", 0.5, 0.5, 0], ["Co", "1d", 0.5, 0.5, 0.5], ["Co", "4i", 0, 0.5, 0.2457], ["Ga", "1b", 0, 0, 0.5]], "relaxed_in": "r²SCAN", "starting_structure": "a guess, made by putting other elements into another crystal's structure, and relaxing or resizing it with learned potentials"}, "ground_state": {"method": "r²SCAN", "program": "dft", "energy_above_hull_meV_per_atom": 130, "magnetic_order": "ferrimagnetic"}, "notes_on_the_results": {"notes": ["The plasma frequency is 3.84 eV in the ab plane and 3.37 along c, with a root mean square of 3.69.", "The resistivity times λ is 10.4 × 10⁻¹⁶ Ω m² in the ab plane and 13.3 along c, with a harmonic mean of 11.2.", "The mean plasma frequency is 2.17 eV for the majority spin and 2.98 eV for the minority spin, which add in squares. In these sums the two spins have 0.16 and 0.67 states per eV and atom, with root-mean-square velocities of 3.63 and 2.39 × 10⁵ m/s. With one relaxation time, the current's spin polarisation is 31%, in favour of the minority spin."]}, "run_times": {"this_property": ["r²SCAN single point with band energies, 5 runs (8 atoms, 968 k-points, spin-polarised): from 15 s (bands at 90 k-points) to 27 s (bands at 320 k-points) on 16 vCPUs (AMD EPYC), summing to 1.8 min.", "BoltzTraP2, band interpolation and Boltzmann transport, 3 runs (8 atoms): from 8 s (16 bands, 90 irreducible k-points) to 9 s (18 bands, 216 irreducible k-points) on 4 vCPUs (AMD EPYC), summing to 25 s.", "Together these used 31 vCPU-minutes."]}}